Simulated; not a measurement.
{"formula": "CuScTe2", "space_group": "C2/m", "property": "band gap under pressure", "method": {"name": "r²SCAN+rVV10, from cells of slightly less and more volume with the shape and atoms relaxed, at 0 K", "program": "dft", "known_error": "In our tests of r²SCAN on nine mostly stiff crystals without moments, the gap's dE/d ln V was on average 1.0 eV from the measured one and its dE/dP 7 meV per GPa, though a soft crystal's error per GPa can be many times that."}, "notes": ["The remaining notes are on the crystal's structure and ground state.", "The ground state's two gaps alone don't show whether spin–orbit coupling has inverted the bands.", "r²SCAN+rVV10 puts Cu's and Ag's filled d levels too high, so such a compound's gap is typically 0.6 to 1.1 eV too narrow, and can close.", "With spin–orbit coupling a gap in r²SCAN+rVV10 is usually too narrow, unless the bands are inverted, so it needn't be nearer the real one than the gap without."], "caution": "Some of these results are doubtful; see the notes after them.", "structure": {"cell": {"a": 15.099, "b": 4.141, "c": 7.174, "beta": 116.93}, "sites": [["Cu", "4i", 0.0642, 0, 0.4122], ["Sc", "4i", 0.2606, 0, 0.2764], ["Te", "4i", 0.1276, 0, 0.8107], ["Te", "4i", 0.3795, 0, 0.7236]], "relaxed_in": "r²SCAN+rVV10", "starting_structure": "a calculated one, made by putting other elements into a structure from the Materials Project or the Crystallography Open Database and relaxing it with the learned potential PET-OMat"}, "values": {"gap_slope_with_pressure_meV_per_GPa": -63.7, "gap_slope_with_log_volume_eV": 3.16, "least_direct_gap_slope_with_log_volume_eV": 1.91, "hydrostatic_bulk_modulus_GPa": 49.6}, "ground_state": {"method": "r²SCAN+rVV10", "program": "dft", "energy_above_hull_meV_per_atom": 14, "band_gap_eV": 0.3, "band_gap_with_spin_orbit_eV": 0.1, "magnetic_order": "none"}, "notes_on_the_results": {"notes": ["With 1% less and more volume (steps of 0.01 in ln V), and the shape and atoms relaxed, the pressure changes by +0.51 and −0.48 GPa, which is a bulk modulus of 49.6 GPa. Each 1% of volume changes a by 0.30%, b by 0.27% and c by 0.39%, and the angles too.", "The r²SCAN+rVV10 gap changes by −31 meV when squeezed and by +32 meV when stretched, so dE/d ln V is 3.16 eV and dE/dP is −63.7 meV per GPa.", "The least direct gap changes by −18 meV when squeezed and by +20 meV when stretched, so its dE/d ln V is 1.91 eV and its dE/dP is −38.6 meV per GPa.", "Spin–orbit coupling more than halves the gap in r²SCAN+rVV10, so these values, which leave it out, may be far off.", "The remaining notes are on the crystal's structure and ground state.", "Another structure of this formula, one built by analogy with a form of AgScS₂, in space group R3m, lies 6 meV per atom below the crystal."]}, "run_times": {"this_property": ["r²SCAN+rVV10 relaxation in a fixed cell, 9 runs (8 atoms, 192 k-points): from 11 s (3 steps) to 18 s (5 steps) on 16 vCPUs (AMD EPYC), summing to 2.0 min.", "r²SCAN+rVV10 single point with band energies, 3 runs (8 atoms, 135 k-points, bands at 204 k-points): 10 to 13 s each on 16 vCPUs (AMD EPYC), summing to 35 s.", "Together these used 42 vCPU-minutes."]}}